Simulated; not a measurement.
{"material": "amorphous SiO₂/largely crystalline HfO₂ with an oxide layer of 50% C and 50% Ca", "family": "dipole layers between amorphous silica and largely crystalline hafnia", "design": {"dopant": "C", "codopant": "Ca", "share": 50}, "added_cations_1e14_per_cm2": {"C": 3.63, "Ca": 3.63}, "method": "Learned potentials made this structure. NEP89 quenched the two films, and PET-MAD relaxed them, and then, with every mass set to 25 u, melted the middle of the stack at 5000 K, held it at 3200 K for 4.5 ps, cooled it to 1400 K in 9 ps and then to 100 K, and relaxed it. r²SCAN at 500 eV (PAW, Γ point, dipole correction) then relaxed it for up to 12 steps, towards 0.12 eV/Å. Atoms tagged 0 stayed where the potentials put them, and those tagged 2 moved as one body. The undoped stacks' and crystalline oxides' values were calculated beforehand in the DFT code, with the same PAW files. A threshold shift is the vacuum step of a blank, which is the same stack with a layer of HfO₂, less this stack's. In trials with C alone, no chain of bonds joined the silica to the hafnia in 12 of 16 cells. The shift of such a cell is that of two separate faces with the oxide between them, and not of a bonded gate stack. About half of the carbon was free CO₂.", "check_against_measurements": "This method missed its check: for six elements, differences between mean shifts were 0.32 V off, where 0.25 was allowed and predicting no change gives 0.44. That supports a large change's direction, and not its size. The other quantities are unchecked. No measured shift was compared for C. No measured shift was compared for Ca.", "limits": "There is no silicon channel, gate metal or fixed charge, and the layer was put at the interface by hand. The potentials have no explicit long-range electrostatics. PET-MAD's energies favour large dipoles more than r²SCAN's do, so it probably exaggerates differences between layers. The slab's free faces can set its gap. The melt's height is fixed by an assumed volume for each oxide, which the added thickness mostly repeats.", "note": "This is one small glass. Its step scatters from glass to glass by 0.6 to 1.2 V, depending on the layer, so only the mean of many is a prediction. A state's shares are as the DFT code divides it among the atoms, and another division would give other shares.", "zero_of_the_shifts": "The blank only adds HfO₂ to HfO₂, which should shift nothing, yet its vacuum step lies 0.26 ± 0.05 V from that of the stack with no layer, for an unknown cause. So the zero of these shifts is unsure by about that much, and those from the blank were mostly more negative than the measured ones.", "threshold_shift_of_all_cells_V": {"mean": -0.777, "standard_error": 0.092, "cells": 124, "mean_from_the_stack_with_no_layer": -0.517}, "r2SCAN": {"vacuum_step_hafnia_less_silica_eV": -1.972, "slab_gap_eV": 3.133, "highest_filled_state_shares": {"Si": 0.0, "O": 0.95, "Hf": 0.01, "Ca": 0.02, "C": 0.02}, "lowest_empty_state_shares": {"Si": 0.0, "O": 0.41, "Hf": 0.59, "Ca": 0.0, "C": 0.0}, "threshold_shift_V": 0.177, "largest_force_left_eV_per_angstrom": 0.456, "dopants": {"C": {"effective_coordination_number": 2.69, "oxygen_bond_angstrom": 1.248, "share_of_its_oxygens_on_Si": 0.0, "share_of_its_oxygens_on_Hf": 0.45}, "Ca": {"effective_coordination_number": 4.02, "oxygen_bond_angstrom": 2.297, "share_of_its_oxygens_on_Si": 0.24, "share_of_its_oxygens_on_Hf": 0.59}}, "Si_O_Si_bridges": 47, "oxygens_on_one_Si": 2, "O_O_bonds": 0}, "structure_from_the_learned_potentials": {"cell_angstrom": [10.5, 10.5, 29.0], "elements": "Si O O Si O O Si O O O O O O O O O O O Si Si O Si O O O O Si Si O O Si O O Si Si O Si O Si Si O O O O Si Si O O O O O O O Si Si O O O Si Si Si O O Si O O O Si O O O Si O O O O Hf O O O O Hf O O O O Hf O O O O O O Hf O Hf O O Hf O O O O Hf Hf Hf Hf Hf O Hf Hf Hf Hf O Hf Hf Hf O Hf O O O O Hf O Hf O O O O O O O O O O Hf O O Hf O Hf O O O O Ca Ca O O O O C O C Ca C Ca O O C O O O", "tags": "00100110100011011001000010011011101100100111100001101101110010010111010111121121111211222212122221221222112121112122112211122111221212221122211211111111111111111111", "positions_angstrom": [[9.808, 4.388, 5.807], [6.827, 3.411, 7.601], [9.709, 6.447, 11.887], [0.954, 9.727, 6.254], [6.502, 7.398, 5.258], [4.87, 6.648, 9.678], [2.992, 4.487, 8.934], [2.878, 5.903, 8.163], [8.664, 7.423, 9.596], [0.759, 0.532, 5.269], [5.803, 4.938, 5.81], [9.678, 7.114, 7.262], [5.263, 5.573, 12.06], [4.272, 1.021, 11.343], [9.866, 4.404, 7.422], [3.055, 8.349, 9.039], [9.61, 1.343, 11.707], [4.779, 7.23, 7.095], [6.358, 0.833, 6.242], [8.648, 0.196, 11.019], [8.28, 4.0, 5.413], [10.03, 7.358, 5.699], [0.396, 3.266, 5.314], [7.738, 0.859, 7.141], [6.356, 4.447, 9.973], [0.888, 8.255, 5.573], [6.811, 3.658, 6.004], [10.022, 6.904, 10.352], [2.33, 9.87, 11.04], [4.859, 0.7, 6.958], [0.084, 4.179, 8.826], [3.114, 7.291, 11.476], [5.89, 2.912, 12.008], [3.263, 0.778, 7.393], [5.83, 3.393, 8.85], [3.22, 4.796, 10.537], [3.914, 7.117, 8.438], [10.159, 9.804, 7.276], [5.793, 1.568, 11.092], [6.037, 6.415, 6.454], [4.265, 3.652, 8.42], [10.461, 3.786, 12.212], [5.897, 1.933, 9.517], [1.629, 3.721, 8.653], [4.11, 6.078, 11.002], [0.844, 1.93, 6.119], [7.196, 6.24, 7.612], [6.655, 10.052, 5.261], [10.175, 5.834, 5.132], [1.648, 1.927, 11.061], [0.047, 5.577, 9.616], [2.39, 1.992, 6.682], [0.752, 7.944, 10.359], [2.821, 0.86, 10.6], [7.415, 8.677, 5.656], [8.929, 9.31, 11.715], [9.972, 3.039, 9.788], [3.086, 0.934, 9.002], [9.21, 0.554, 7.788], [8.287, 7.394, 8.03], [0.094, 2.495, 11.194], [6.299, 2.237, 5.398], [8.869, 8.301, 5.011], [2.298, 8.362, 10.492], [10.222, 1.77, 7.319], [7.844, 4.688, 12.154], [7.065, 0.624, 11.39], [6.379, 4.387, 11.598], [7.6, 8.695, 7.298], [8.949, 0.325, 9.384], [2.43, 9.941, 6.922], [9.382, 4.982, 12.638], [4.571, 5.797, 18.122], [8.088, 3.261, 18.372], [6.157, 5.355, 20.306], [6.266, 9.047, 23.978], [4.113, 2.952, 20.285], [4.16, 10.39, 15.633], [2.768, 9.05, 23.98], [6.09, 8.004, 19.866], [9.774, 5.743, 20.315], [7.858, 7.128, 19.815], [7.875, 5.722, 18.406], [4.513, 6.645, 21.975], [2.605, 3.426, 16.276], [4.238, 8.298, 14.885], [4.511, 2.647, 23.551], [9.764, 6.608, 23.936], [1.015, 9.369, 22.166], [2.765, 3.795, 23.989], [6.641, 5.229, 16.341], [6.262, 1.354, 23.922], [2.328, 5.992, 16.211], [2.765, 10.484, 22.446], [1.007, 1.399, 21.966], [6.267, 10.485, 22.449], [4.511, 1.394, 21.966], [1.144, 3.503, 18.641], [9.766, 10.489, 22.452], [9.766, 9.052, 23.984], [7.707, 0.291, 18.842], [4.516, 9.367, 22.16], [8.015, 1.398, 21.97], [4.516, 7.901, 23.556], [0.836, 7.377, 19.934], [2.718, 4.707, 17.747], [1.012, 2.647, 23.556], [9.377, 9.694, 18.536], [6.26, 3.796, 23.979], [0.804, 1.813, 19.778], [9.818, 4.49, 18.717], [8.008, 1.892, 19.86], [8.018, 7.901, 23.557], [6.129, 2.68, 20.021], [6.263, 5.235, 22.455], [2.764, 5.236, 22.462], [1.308, 7.575, 16.727], [4.3, 3.297, 18.366], [1.016, 7.903, 23.561], [9.763, 1.356, 23.927], [0.134, 0.979, 17.983], [2.802, 7.773, 20.06], [7.583, 7.337, 14.81], [9.765, 5.238, 22.463], [8.018, 6.647, 21.974], [8.512, 6.587, 16.379], [9.474, 8.318, 20.17], [1.1, 6.119, 18.427], [8.016, 4.121, 22.169], [8.019, 9.37, 22.164], [9.868, 0.374, 20.318], [2.765, 6.608, 23.932], [9.772, 5.013, 16.796], [2.761, 1.354, 23.917], [1.014, 4.122, 22.174], [6.268, 6.605, 23.927], [6.306, 4.328, 18.39], [0.766, 8.723, 18.368], [4.51, 4.118, 22.164], [8.013, 2.649, 23.556], [9.762, 3.798, 23.988], [4.511, 6.79, 19.853], [2.775, 1.493, 20.08], [1.011, 6.65, 21.978], [9.561, 10.402, 16.437], [10.179, 7.589, 15.68], [0.612, 4.019, 15.301], [9.21, 8.158, 13.589], [8.376, 8.043, 17.857], [9.545, 5.246, 14.171], [10.493, 1.885, 15.907], [3.137, 4.827, 20.318], [3.659, 9.245, 15.477], [5.732, 4.334, 14.502], [6.073, 8.746, 10.832], [4.104, 1.906, 16.47], [6.129, 4.208, 15.666], [5.588, 6.701, 14.313], [6.036, 8.313, 11.909], [9.737, 2.979, 20.253], [10.228, 0.962, 16.671], [6.058, 9.159, 9.751], [6.01, 3.158, 16.406], [2.443, 9.042, 15.968]]}, "structure_after_r2SCAN": {"cell_angstrom": [10.5, 10.5, 29.0], "elements": "Si O O Si O O Si O O O O O O O O O O O Si Si O Si O O O O Si Si O O Si O O Si Si O Si O Si Si O O O O Si Si O O O O O O O Si Si O O O Si Si Si O O Si O O O Si O O O Si O O O O Hf O O O O Hf O O O O Hf O O O O O O Hf O Hf O O Hf O O O O Hf Hf Hf Hf Hf O Hf Hf Hf Hf O Hf Hf Hf O Hf O O O O Hf O Hf O O O O O O O O O O Hf O O Hf O Hf O O O O Ca Ca O O O O C O C Ca C Ca O O C O O O", "tags": "00100110100011011001000010011011101100100111100001101101110010010111010111121121111211222212122221221222112121112122112211122111221212221122211211111111111111111111", "positions_angstrom": [[9.808, 4.388, 5.807], [6.827, 3.411, 7.601], [9.732, 6.417, 11.896], [0.954, 9.727, 6.254], [6.502, 7.398, 5.258], [4.862, 6.633, 9.677], [2.994, 4.491, 8.938], [2.878, 5.903, 8.163], [8.672, 7.416, 9.598], [0.759, 0.532, 5.269], [5.803, 4.938, 5.81], [9.678, 7.114, 7.262], [5.25, 5.537, 12.06], [4.276, 0.966, 11.326], [9.866, 4.404, 7.422], [3.069, 8.357, 9.037], [9.604, 1.38, 11.702], [4.779, 7.23, 7.095], [6.358, 0.833, 6.242], [8.659, 0.219, 11.008], [8.28, 4.0, 5.413], [10.03, 7.358, 5.699], [0.396, 3.266, 5.314], [7.738, 0.859, 7.141], [6.33, 4.425, 9.959], [0.888, 8.255, 5.573], [6.811, 3.658, 6.004], [10.026, 6.898, 10.368], [2.294, 9.863, 11.035], [4.859, 0.7, 6.958], [0.09, 4.181, 8.819], [3.121, 7.295, 11.474], [5.836, 2.875, 11.961], [3.263, 0.778, 7.393], [5.823, 3.369, 8.844], [3.209, 4.797, 10.541], [3.914, 7.117, 8.438], [10.159, 9.804, 7.276], [5.789, 1.522, 11.058], [6.037, 6.415, 6.454], [4.265, 3.652, 8.42], [10.518, 3.79, 12.192], [5.886, 1.896, 9.486], [1.632, 3.725, 8.646], [4.11, 6.076, 11.011], [0.844, 1.93, 6.119], [7.196, 6.24, 7.612], [6.655, 10.052, 5.261], [10.175, 5.834, 5.132], [1.665, 1.921, 11.066], [0.036, 5.567, 9.62], [2.39, 1.992, 6.682], [0.766, 7.92, 10.344], [2.822, 0.834, 10.594], [7.415, 8.677, 5.656], [9.013, 9.354, 11.704], [9.982, 3.03, 9.772], [3.079, 0.93, 8.999], [9.21, 0.554, 7.788], [8.287, 7.394, 8.03], [0.116, 2.494, 11.166], [6.299, 2.237, 5.398], [8.869, 8.301, 5.011], [2.305, 8.352, 10.486], [10.222, 1.77, 7.319], [7.858, 4.624, 12.03], [7.082, 0.617, 11.38], [6.344, 4.355, 11.584], [7.6, 8.695, 7.298], [8.958, 0.346, 9.381], [2.43, 9.941, 6.922], [9.353, 4.962, 12.555], [5.341, 5.618, 17.629], [8.759, 3.052, 17.846], [6.86, 5.188, 19.782], [6.93, 8.873, 23.426], [4.719, 2.775, 19.662], [4.261, 10.666, 14.745], [3.432, 8.875, 23.428], [6.8, 7.839, 19.36], [10.454, 5.568, 19.781], [8.559, 6.924, 19.275], [8.564, 5.488, 17.874], [5.176, 6.47, 21.424], [2.987, 3.647, 15.62], [4.661, 8.534, 14.254], [5.175, 2.472, 23.0], [10.428, 6.434, 23.385], [1.678, 9.194, 21.615], [3.428, 3.62, 23.437], [7.257, 5.023, 15.868], [6.926, 1.179, 23.371], [3.451, 6.328, 15.888], [3.429, 10.31, 21.894], [1.671, 1.224, 21.415], [6.93, 10.31, 21.898], [5.174, 1.219, 21.414], [1.853, 3.315, 18.173], [10.43, 10.314, 21.901], [10.43, 8.877, 23.432], [8.346, 0.082, 18.331], [5.179, 9.192, 21.609], [8.679, 1.223, 21.418], [5.18, 7.726, 23.004], [1.514, 7.201, 19.387], [3.35, 4.728, 17.2], [1.676, 2.472, 23.005], [10.008, 9.476, 18.051], [6.923, 3.621, 23.427], [1.469, 1.6, 19.196], [10.496, 4.264, 18.22], [8.656, 1.699, 19.314], [8.681, 7.726, 23.005], [6.744, 2.516, 19.413], [6.927, 5.06, 21.904], [3.427, 5.061, 21.91], [1.964, 7.571, 16.163], [4.828, 3.149, 17.733], [1.679, 7.728, 23.01], [10.426, 1.181, 23.375], [0.68, 0.8, 17.349], [3.48, 7.59, 19.497], [7.981, 7.385, 14.685], [10.428, 5.064, 21.911], [8.682, 6.472, 21.422], [9.139, 6.27, 15.846], [10.168, 8.146, 19.687], [1.732, 5.981, 17.839], [8.679, 3.946, 21.618], [8.683, 9.195, 21.612], [10.531, 0.188, 19.761], [3.429, 6.433, 23.381], [10.536, 4.718, 16.325], [3.424, 1.179, 23.366], [1.678, 3.947, 21.623], [6.932, 6.43, 23.375], [6.973, 4.127, 17.91], [1.448, 8.608, 17.849], [5.174, 3.943, 21.612], [8.677, 2.474, 23.004], [10.426, 3.623, 23.437], [5.22, 6.649, 19.328], [3.418, 1.28, 19.555], [1.674, 6.475, 21.427], [10.182, 10.059, 15.855], [10.812, 7.264, 15.143], [0.907, 3.672, 14.652], [9.468, 8.714, 13.784], [9.092, 7.815, 17.406], [9.44, 5.008, 14.114], [11.105, 1.495, 15.193], [3.809, 4.683, 19.765], [3.931, 9.446, 14.714], [6.017, 4.229, 14.218], [6.358, 8.502, 10.922], [4.555, 2.139, 15.524], [6.672, 4.022, 15.249], [5.844, 6.694, 14.463], [6.454, 7.981, 11.955], [10.405, 2.756, 19.724], [10.836, 0.656, 16.054], [6.217, 9.012, 9.887], [6.706, 2.924, 15.905], [2.733, 9.142, 15.2]]}, "run_times": ["melt and quench of 2 cells with the learned potential PET-MAD, 64 runs (164 atoms): 2,156 to 4,932 s each on 4 vCPUs (AMD EPYC, Intel Xeon).", "r²SCAN relaxation, 125 runs (164 atoms): 141 to 1,114 s each on 16 vCPUs (AMD EPYC, Intel Xeon).", "HSE06 single point, 4 runs (164 atoms): 451 to 696 s each on 16 vCPUs (AMD EPYC)."]}